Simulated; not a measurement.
{"formula": "Rh2In3", "space_group": "Immm", "property": "optical response and colour of a metal", "method": {"name": "r²SCAN", "program": "dft", "known_error": "In our tests on 21 metals, its reflectance near 633 nm missed the measured one by 4 percentage points in the median, but by 19 to 28 in copper, TiN and AuAl₂, and in an earlier test by 38 in VN."}, "notes": ["The spectrum is that of independent particles, without local fields or spin–orbit coupling. The free electrons' damping isn't calculated, but taken as 0.1 eV. The transitions between bands are smeared by 0.1 eV, and their lifetimes, which would smooth peaks and dips, are left out.", "A reflectance is a flat surface's at normal incidence, and the colour is that of its mirror reflection in daylight. They and ε are means over polarisations. The film is free-standing and has that mean ε, and the sunlight is AM1.5G. The sphere is far smaller than the wavelength, and a value for a range is a mean over photon energy.", "The lowest plasmon is taken as the first energy at which ε₁ rises through zero with an ε₂ under 2, or under 5 if that zero is sharp. The strongest peak of energy loss can lie far higher. Over 8 eV ε₁ often grazes zero, so the plasmon can be many eV wide, and another zero could have counted. Its energy hasn't been tested against measurement."], "caution": "The crystal's structure or ground state is in some doubt; see the notes after the results.", "structure": {"cell": {"a": 4.212, "b": 5.828, "c": 7.633}, "sites": [["Rh", "4g", 0, 0.2689, 0], ["In", "2b", 0, 0.5, 0.5], ["In", "4i", 0, 0, 0.3054]], "relaxed_in": "r²SCAN", "starting_structure": "a calculated one from the Alexandria database"}, "values": {"unscreened_plasma_energy_of_free_electrons_eV": 5.72, "least_unscreened_plasma_energy_over_polarisations_eV": 4.47, "polarisation_of_plasmon_and_onset": "along a", "lowest_plasmon_eV": 13.22, "interband_onset_eV": null, "reflectance_percent": {"450 nm": 40, "550 nm": 42, "633 nm": 50, "650 nm": 52}, "permittivity_at_633_nm": {"ε1": -1.1, "ε2": 10}, "interband_ε2": {"0.5 eV": 84, "0.75 eV": 22, "1 eV": 13, "1.25 eV": 12, "1.5 eV": 11, "2 eV": 9.6, "3 eV": 9.9, "5 eV": 12}, "plasmonic_quality_−ε1/ε2_at_633_nm": 0.11, "colour_CIELAB": {"L*": 72, "a*": 5, "b*": 5, "C*": 7}, "sunlight_absorbed_by_an_opaque_piece_percent": 43, "daylight_through_a_10_nm_film_percent": 40, "width_of_hyperbolic_range_eV": 0.0, "absorption_of_a_small_sphere_in_water_um2_per_um3": {"400 to 700 nm": 19, "700 to 1350 nm": 7.4}, "mean_interband_ε2_from_800_to_2500_nm": 22}, "ground_state": {"method": "r²SCAN", "program": "dft", "energy_above_hull_meV_per_atom": 96, "magnetic_order": "none"}, "notes_on_the_results": {"notes": ["The free electrons' plasma energy is 5.72 eV (6.6 along a, 4.5 along b and 5.8 along c). The plasmon is given for light polarised along a, where the crystal conducts best. That polarisation's ε₁ first rises through zero at 2.43 eV, but with an ε₂ of 8.9 that is too damped to count as a plasmon. The lowest zero that is sharp, or has little loss, is the plasmon at 13.22 eV.", "Up to 8 eV, the mean ε₂ of the transitions between bands has local peaks of 85 at 0.4 eV and 15 at 4.6 eV. For light polarised along a, the ε₂ of the transitions between bands is already over 1 at 0.3 eV, the lowest energy that is looked at, so no onset is given. A clear window, in which it stays under 1 just above the plasmon, is looked for only where the plasmon lies under 5 eV.", "At 633 nm, by axis, ε is −6.6 + 7.5i along a, 7.1 + 10i along b and −3.8 + 13i along c. Depending on the polarisation, it reflects 62% along a, 36% along b and 53% along c, a contrast of 25 points by the unrounded values.", "The absorption of a small sphere of it in water has no strong, clear peak between 0.5 and 5 eV, but rises to 48 μm² per μm³ by 5 eV. The sphere's plasmon needs ε₁ near −3.5 and a small ε₂.", "From 1.22 eV to 2.43 eV, ε₁ is negative for one polarisation and positive for another, and that is the widest of several such stretches. But to count as hyperbolic it has to be larger in size than ε₂ in both, and no such range is 0.05 eV wide. Within that stretch it comes nearest at 1.93 eV, where ε is −7.2 + 7.6i along a, 6.9 + 9.9i along b and −4.2 + 13i along c.", "The remaining notes are on the crystal's structure and ground state.", "Another structure of this formula, one from Alexandria in space group P-3m1, lies 77 meV per atom below the crystal."]}, "run_times": {"this_property": ["r²SCAN single point with independent-particle optics (5 atoms, 600 k-points, 76 bands, k·p interpolation between the k-points): 95 s on 4 vCPUs (Intel Xeon)."]}}